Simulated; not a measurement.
{"formula": "LiPuBr6", "space_group": "C2/m", "property": "orbital make-up of the electronic states", "method": {"name": "r²SCAN+rVV10, with Löwdin's projections of the states", "program": "our DFT code", "known_error": "In our tests on 61 crystals, our DFT code and VASP agreed within 0.05 eV on a centre and 1 point on a share nine times in ten, but another choice of orbitals often changes a share by 10 to 60% of itself, and typically moves a centre by 0.1 eV, or by 0.3 for an early metal's d and 0.7 for a metal's p."}, "notes": ["Our DFT code projects the states on free atoms' orbitals, made orthogonal by Löwdin's method, and our own script averages over energy, so counts and shares are approximate.", "A shell's centre is the mean energy of the middle 80% of its filled states, over all its element's atoms, and its marks are the means around their 10% and 90% points. Its count includes its share of the bonds, so a formally empty shell has one too.", "Energies are from the valence-band top, and states are counted down to −12 eV, or −17 for Pu 6d and Br 4p. A shell may have gaps between its marks, so its centre is a mean and needn't be a level. Weight in a distant band can pull a mark far out, and the centre too.", "In reality the 5f states of Pu are much changed by spin–orbit coupling and by correlation, which are left out, so their figures are only a rough guide.", "The shares of the highest filled and the lowest empty state are means over any states that are degenerate with them. Those within 0.3 eV can differ, since a flatter band nearby can outweigh that state.", "The rest of the states lies in shells that aren't named, such as most elements' outer s, or in no orbital, as between the atoms. Most metals' empty p shells aren't projected on, so their neighbours' counts and shares take in part of that weight.", "The d shell of Pu is wide enough to take in part of the neighbours' states, so its weight in the filled states can be too high.", "These states are calculated without spin–orbit coupling, which would split Br 4p.", "The remaining notes are on the crystal's structure and ground state.", "A partly filled 5f shell has several states in r²SCAN, and a calculation can end in one that is up to 0.1 eV per atom above the lowest, with another gap and another ranking of the magnetic orders.", "r²SCAN puts the filled 5f levels of plutonium too high and the empty ones too low, so the real gap may be much wider than r²SCAN's, as it was by 1.5 to 2 eV in our tests of three dioxides.", "r²SCAN+rVV10 can choose the wrong magnetic order, or give one to a crystal that really has none."], "caution": "The crystal's structure or ground state is in some doubt; see the notes after the results.", "structure": {"cell": {"a": 6.747, "b": 11.501, "c": 6.71, "beta": 110.48}, "sites": [["Li", "2a", 0, 0, 0], ["Pu", "2d", 0, 0.5, 0.5], ["Br", "4i", 0.2577, 0, 0.7381], ["Br", "8j", 0.2501, 0.1624, 0.2453]], "relaxed_in": "r²SCAN+rVV10", "starting_structure": "a calculated one from the Alexandria database"}, "values": {"filled_shells": {"Pu 6d": {"electrons_per_atom": 2.5, "centre_eV": null, "lower_mark_eV": null, "upper_mark_eV": -1.4}, "Pu 5f": {"electrons_per_atom": 4.9, "centre_eV": -1.45, "lower_mark_eV": -2.0, "upper_mark_eV": -0.5}, "Br 4p": {"electrons_per_atom": 5.2, "centre_eV": -1.41, "lower_mark_eV": -2.7, "upper_mark_eV": -0.3}}, "shares_within_0.3_eV_of_the_valence_band_top_percent": {"Br 4p": 93, "Pu 5f": 6, "the rest": 1}, "shares_within_0.3_eV_of_the_conduction_band_bottom_percent": {"Pu 5f": 70, "Br 4p": 29, "the rest": 2}, "shares_of_the_highest_filled_state_percent": {"Br 4p": 99, "Pu 5f": 1}, "shares_of_the_lowest_empty_state_percent": {"Pu 5f": 97, "Br 4p": 2, "the rest": 1}}, "ground_state": {"method": "r²SCAN+rVV10", "program": "our DFT code", "energy_above_hull_meV_per_atom": 84, "magnetic_order": "antiferromagnetic"}, "notes_on_the_results": {"notes": ["Part of Pu 6d lies far down, among the s bands, which pull its lower mark down to −13.8 eV, and can pull its centre too, which comes out at −4.48 eV, so neither is given as a value.", "The remaining notes are on the crystal's structure and ground state.", "The ground state's moments on plutonium are the spins alone, without the orbital moments that spin–orbit coupling brings. The real moments on plutonium, and their order, may be quite different, or they may vanish."]}, "run_times": {"this_property": ["Our DFT code, r²SCAN+rVV10 single point with density of states (16 atoms, 75 k-points, 405-point k-mesh for the density of states, spin-polarised): 4.7 min on 16 vCPUs (Intel Xeon)."]}}